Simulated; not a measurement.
{"formula": "In2TeSe", "space_group": "P-6m2", "property": "vacancy", "of": {"defect": "In vacancy", "site": ["In", "2g", 0, 0, 0.0803], "charge": 0}, "method": {"name": "r²SCAN+rVV10 supercell, relaxed in a fixed cell", "program": "dft", "known_error": "In 25 pure metals the vacancy's energy was 0.3 eV from the measured one on average and up to 1.1 eV off, and five vacancies other than O's in compounds with a gap were 0.2 to 1.1 eV too low; no alloy or metallic compound was checked, and of magnetic compounds only two oxides, whose O vacancies were 0.3 and 0.9 eV too high."}, "notes": ["It is in a supercell of 72 atoms that repeats every 12.5 Å.", "In the compound the chemical potential of In is at most its element's, and wherever it is lower, the vacancy costs less by as much.", "This functional tends to spread holes that may really be localised, with a distortion and a deep level, and no starting structure was made to localise a single one.", "Only the neutral defect was calculated, though in a crystal with a gap a charged one may cost less.", "An element's sites are numbered in the order in which the structure lists them.", "The values leave out spin–orbit coupling."], "caution": "The crystal's structure or ground state is in some doubt; see the notes after the results.", "structure": {"cell": {"a": 4.169, "c": 17.249}, "sites": [["In", "2g", 0, 0, 0.0803], ["In", "2h", "1/3", "2/3", 0.419], ["Te", "2i", "2/3", "1/3", 0.1647], ["Se", "2g", 0, 0, 0.3504]], "relaxed_in": "r²SCAN+rVV10", "starting_structure": "a calculated one, made by putting other elements into a structure from the Materials Project or the Crystallography Open Database and relaxing it with the learned potential PET-OMat"}, "values": {"formation_energy_with_its_atom_put_in_its_element_eV": 1.97, "the_same_with_no_atom_moved_eV": 3.25, "element_as": "fcc In (space group Fm-3m)", "change_of_net_moment_muB": null}, "ground_state": {"method": "r²SCAN+rVV10", "program": "dft", "energy_above_hull_meV_per_atom": 19, "magnetic_order": "none"}, "notes_on_the_results": {"notes": ["Of the sites that DFT relaxed, the cheapest is In1.", "Relaxing moves the nearest atoms: 1 In by 0.93 Å inwards; 3 Te by 0.01 to 0.76 Å inwards. The distances that shorten by 0.4 Å or more, to under 3.6 Å, are 2 In–Te from 4.86 to 3.05 Å and 1 Te–Te from 4.17 to 3.54 Å. One further Te atom moves by 0.8 Å.", "It has a moment of 0.49 μB. This cell's electrons don't divide between the spins in whole numbers, as a lone defect's would, so its moment is unsure. The crystal's gap in r²SCAN+rVV10 is 0.40 eV, and the vacancy leaves 1.0 holes in the valence band or near it. Electrons or holes crowd the band of so small a cell, and an estimate of that, 0.14 eV, has been taken off the energy. Even so, the vacancy's energy can lie 0.5 eV from a lone one's.", "A learned potential (PET-OMat) gave DFT its first guesses. It also pushed the atoms around this vacancy to look for other minima, and the lowest that it reached in that way led DFT to the form that counts. Such a search can miss a still lower one. Four further starting structures for DFT had a new bond between two of the vacancy's anions, or one anion moved into the empty site. Those gave no clearly lower form. Also relaxed: In1 from its first guess, 0.02 eV higher (its largest move is In's 1.39 Å and its shortest new contact is In–Te at 3.10 Å); In1 from a starting structure with an anion in the empty site, 0.03 eV higher, but 0.06 eV lower without our estimates for crowded bands (its largest move is Te's 1.48 Å and its shortest new contact is In–Te at 2.87 Å); In2 from a starting structure with an anion in the empty site, 0.42 eV higher (its largest move is Se's 1.24 Å and its shortest new contact is In–Se at 2.74 Å); In2 from its first guess, 0.46 eV higher; In2 from the undistorted crystal, 0.78 eV higher.", "The remaining notes are on the crystal's structure and ground state.", "In r²SCAN+rVV10, a gap as narrow as this crystal's is often half the real one, or less."]}, "run_times": {"this_property": ["The learned potential PET-OMat, relaxations of a supercell with a vacancy (71 atoms, 2 defect positions): 72 s on 16 vCPUs (Intel Xeon).", "r²SCAN+rVV10 relaxation in a fixed cell, 13 runs (2×2×2 k-mesh): from 41 s (71 atoms, 4 steps) to 2.9 min (71 atoms, spin-polarised, 4 steps) on 16 vCPUs, summing to 24 min.", "r²SCAN+rVV10 single point, 23 runs (71 atoms): from 31 s (2×2×2 k-mesh) to 5.6 min (3×3×3 k-mesh, spin-polarised) on 16 vCPUs, summing to 36 min.", "r²SCAN+rVV10 single point, 2 runs (8 atoms): 9 s (72 k-points) and 10 s (243 k-points) on 4 vCPUs (Intel Xeon 6975P-C).", "Together these used 16 vCPU-hours.", "Its runs, timed or not, include those on the perfect crystal, but not any shared ones behind its element's energy."]}}